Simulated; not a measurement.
{"formula": "Na8CmSi6O18", "space_group": "R-3m", "property": "refractive index and optical absorption", "method": {"name": "r²SCAN by independent particles, moved to HSE06's gap, without excitons, local fields, phonons or spin–orbit coupling", "program": "dft", "known_error": "We have no test on magnets, and in our tests on 54 other crystals with direct gaps over 1.2 eV, it missed the refractive index measured below the gap by 3% on average."}, "notes": ["The onsets share the error of HSE06's gap. We have no test on such magnets, and in our tests on four magnetic dioxides of actinides HSE06 missed the measured gap by 0.3 eV on average.", "Coordinates of k are in the reciprocal axes of the conventional cell.", "The remaining notes are on the crystal's structure and ground state.", "Nearly all the compounds of Cm from which the hull is built are copies of like elements' compounds, so a missing competing phase is likelier than usual.", "A partly filled 5f shell has several states in r²SCAN, and a calculation can end in one that is up to 0.1 eV per atom above the lowest, with another gap and another ranking of the magnetic orders.", "The ground state's moments on curium are the spins alone, without the orbital moments that spin–orbit coupling brings. The real moments on curium, and their order, may be quite different, or they may vanish.", "r²SCAN puts the filled 5f levels of curium too high and the empty ones too low, so the real gap may be much wider than r²SCAN's, as it was by 1.5 to 2 eV in our tests of three dioxides.", "The ground state's two gaps alone don't show whether spin–orbit coupling has inverted the bands.", "r²SCAN can choose the wrong magnetic order, or give one to a crystal that really has none."], "caution": "Some of these results are doubtful; see the notes after them.", "values": {"refractive_index_at_long_wavelengths": 1.67, "electronic_permittivity": 2.8, "refractive_index_at_589_nm": 2.16, "refractive_index_at_589_nm_by_polarisation": {"across c": 2.35, "along c": 1.79}, "birefringence_at_long_wavelengths": 0.049, "birefringence_at_589_nm": 0.557, "abbe_number": null, "onset_of_direct_absorption_at_1_per_μm_eV": 1.99, "onset_above_band_gap_eV": 0.58, "onset_of_direct_absorption_at_10_per_μm_eV": 2.08, "direct_absorption_at_589_nm_per_μm": 14, "efficiency_of_an_ideal_solar_cell_0.5_μm_thick_by_direct_absorption_percent": 15.9}, "structure": {"cell": {"a": 10.498, "c": 13.254}, "sites": [["Na", "6c", 0, 0, 0.2494], ["Na", "9d", 0.5, 0, 0.5], ["Na", "9e", 0.5, 0, 0], ["Cm", "3a", 0, 0, 0], ["Si", "18h", 0.149, 0.851, 0.5674], ["O", "18g", 0.2505, 0, 0.5], ["O", "18h", 0.0954, 0.9046, 0.1048], ["O", "18h", 0.1127, 0.8873, 0.6759]], "relaxed_in": "r²SCAN", "starting_structure": "a guess, made by putting other elements into another crystal's structure, with its cell estimated from like compounds, by learned potentials and a fit to DFT's volumes"}, "ground_state": {"method": "r²SCAN", "program": "dft", "energy_above_hull_meV_per_atom": 27, "magnetic_order": "ferromagnetic", "kind_of_order_is_decided_in_this_method": false}, "notes_on_the_results": {"notes": ["Every transition is moved up by 1.24 eV, which makes the least direct gap 1.41 eV, as in HSE06. That is also its band gap.", "The transition across r²SCAN's least direct gap, at the zone-boundary point k = (0, 0, 1.5), is forbidden or nearly so: its Kane energy 2|p|²/m is under 0.01 eV. No transition at that point up to 3.0 eV higher has a mean Kane energy of 1 eV.", "Direct absorption that is under 1 per μm, but can still matter in a thick piece, begins at the least direct gap of 1.41 eV.", "Some polarisation reaches 1 per μm at 1.98 eV, and at 2.15 eV all of them do, a spread of 0.16 eV. By axis, it is first reached at 1.98 eV across c and 2.15 eV along c.", "Up to 8 eV, the mean ε₂, smoothed by 0.1 eV, has peaks of 1.9 at 2.1 eV and 0.76 at 4.1 eV.", "Light of 589 nm lies above the direct gap, so the index there is the real part of a complex one, which we haven't tested and which can change fast with the wavelength. The mean index doesn't rise from 656 nm to 486, where it is 1.89 and 1.58, so it has no Abbe number.", "Sunlight (AM1.5G) offers 32.5 mA/cm² above the band gap of 1.41 eV, of which a film 500 nm thick on a mirror, with no reflection at its front, absorbs 15.8. With only the radiative loss of a perfect absorber with that gap, a film's efficiency would be 15.9%. That is as uncertain as the absorption near the edge.", "The shift exceeds the gap that it corrects, so the strength of the absorption near the edge is uncertain. Where that absorption is strong, the index is uncertain too, even at long wavelengths. In a magnet one shift for all transitions is crude, and those within an ion's own shell, which colour many such crystals, are missing. With Cm, spin–orbit coupling could lower the edge by anything from almost nothing to about 1.2 eV, and no value from this spectrum is corrected for that. If p, d or f levels of Cm form a band edge, spin–orbit coupling mixes them, which can brighten a weak or forbidden transition, though not one that parity forbids, and can shrink the spread between polarisations. r²SCAN misplaces the f levels of Cm, so the transitions from or to them are unreliable.", "The remaining notes are on the crystal's structure and ground state.", "The magnetic order is undecided, since the lowest states are too close to rank with confidence. The spins lie 7.5 Å or more apart and hardly couple, so they would be paramagnetic at all but the lowest temperatures.", "The gap depends on the order: in r²SCAN and on the same k-points, another state, with opposed spins and no net moment, has a gap that is 0.09 eV wider."]}, "run_times": {"this_property": ["HSE06 single point with band energies, 2 runs (33 atoms, 3×3×3 k-mesh, bands at 3 k-points, spin-polarised): 5.2 to 6.4 min each on 16 vCPUs (Intel Xeon).", "PBEsol+U single point, 2 runs (33 atoms, 2×2×2 k-mesh, spin-polarised): 16 to 18 s each on 4 vCPUs (Intel Xeon).", "PBEsol+U search for the lowest filling of the orbitals (33 atoms, 2×2×2 k-mesh, spin-polarised, light settings): 4.8 min on 4 vCPUs (Intel Xeon).", "r²SCAN single point with independent-particle optics, 2 runs (33 atoms, 108 k-points, spin-polarised): 79 s (1 k-point for the optics, 50 empty bands) and 28 min (105 empty bands, k·p interpolation between the k-points) on 16 vCPUs (Intel Xeon).", "Together these used 11 vCPU-hours."]}}